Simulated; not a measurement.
{"formula": "PdAsS", "space_group": "Pmn2_1", "property": "electric field gradients and quadrupole couplings", "method": {"name": "r²SCAN", "program": "dft", "known_error": "In our tests on 74 crystals, 83 quadrupole couplings of various elements lay typically 10% from the measured ones, and within 25% four times in five, though small ones can be far off."}, "notes": ["The gradients are for atoms at rest. Vzz is the tensor's principal value of largest size. A coupling is the size of eQVzz/h, for the isotope's tabulated quadrupole moment Q (Stone, IAEA, INDC(NDS)-0833, 2021)."], "caution": "Some of these results are doubtful; see the notes after them.", "structure": {"cell": {"a": 3.814, "b": 4.897, "c": 5.932}, "sites": [["Pd", "2a", 0, 0.2461, 0], ["As", "2a", 0, 0.0543, 0.3863], ["S", "2a", 0, 0.4286, 0.612]], "relaxed_in": "r²SCAN", "starting_structure": "a calculated one from the Alexandria database"}, "values": {"sites": {"Pd": {"Vzz_1e21_V_per_m2": null}, "As": {"Vzz_1e21_V_per_m2": 14.2, "asymmetry": 0.41, "Vzz_axis": "towards a neighbouring S", "isotope": "75As", "quadrupole_coupling_size_MHz": 106, "highest_NQR_line_MHz": 54.7}, "S": {"Vzz_1e21_V_per_m2": 8.41, "asymmetry": 0.87, "isotope": "33S", "quadrupole_coupling_size_MHz": 14.1, "highest_NQR_line_MHz": 7.89}}}, "ground_state": {"method": "r²SCAN", "program": "dft", "energy_above_hull_meV_per_atom": 26, "magnetic_order": "none"}, "notes_on_the_results": {"notes": ["In 10²¹ V/m², Vzz comes out as +0.88 (asymmetry 0.35) at Pd. That isn't given as a value, since it's what is left of large parts that cancel, on which our codes have disagreed.", "By Löwdin's projections, As's p orbital along the axis of Vzz holds 0.86 electrons, and the two across it 1.15 each on average. These counts move charge from anions to cations, so they compare only between sites with like neighbours, and to about 0.03 electron. In our tests such counts followed large changes of a gradient, but not always those of about 10%.", "At S, a coarser mesh of k-points may change the gradient by up to a quarter, or by 0.04 × 10²¹ V/m² where it is small.", "Where the asymmetry is near 1, Vzz's sign and axis say little.", "The remaining notes are on the crystal's structure and ground state.", "The crystal lies 26 meV per atom above another structure of this formula, a measured one (COD 9012262) in space group P2_13."]}, "run_times": {"this_property": ["r²SCAN single point with electric field gradients (6 atoms, 3,520 k-points): 21 s on 16 vCPUs (AMD EPYC).", "r²SCAN single point with electric field gradients (6 atoms, 1,728 k-points): 60 s on 4 vCPUs (Intel Xeon).", "r²SCAN single point (6 atoms, 756 k-points): 34 s on 4 vCPUs (Intel Xeon).", "Together these used 12 vCPU-minutes."]}}